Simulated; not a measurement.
{"formula": "MnIrSn", "space_group": "F-43m", "property": "relaxed structure and ground state", "method": {"name": "r²SCAN", "program": "VASP 6.6.1", "in_general": "The crystal is relaxed with density functional theory in VASP, a plane-wave PAW code, using r²SCAN, a meta-GGA functional, with spin. DFT starts from a learned potential's guess (PET-MAD or PET-OMat) where that lies near the starting structure, and from the starting structure too where the guess goes far. A few collinear magnetic orders are tried wherever a moment survives, and the relaxation keeps the starting symmetry unless such an order lowers it. All this is at 0 K, for perfectly ordered crystals, without zero-point energy, spin–orbit coupling, a Hubbard U or long-range dispersion forces. VASP gives the energies, forces and stresses, and our own optimiser moves the atoms and the cell, with the stress corrected for the finite cutoff.", "caveats": ["Grey tin, the reference for Sn, really lies about 0.02 eV per atom below white tin, the metal (Mehl et al., arXiv:2010.07168), and r²SCAN makes that 0.13. So a metal's formation energy can be about 0.1 eV too high for each Sn atom, as our fit to measured intermetallics also finds, with a wide scatter. That changes its energy above competing phases only as far as elemental Sn is one of those competing phases.", "In our tests r²SCAN made most magnetic metals' net moments too large, a few by over half. A weak moment can be several times too large, and even a large one may not be real."]}, "notes": ["Grey tin, the reference for Sn, really lies about 0.02 eV per atom below white tin, the metal (Mehl et al., arXiv:2010.07168), and r²SCAN makes that 0.13. So a metal's formation energy can be about 0.1 eV too high for each Sn atom, as our fit to measured intermetallics also finds, with a wide scatter. That changes its energy above competing phases only as far as elemental Sn is one of those competing phases.", "In our tests r²SCAN made most magnetic metals' net moments too large, a few by over half. A weak moment can be several times too large, and even a large one may not be real."], "structure": {"cell": {"a": 6.142}, "sites": [["Mn", "4a", 0, 0, 0], ["Ir", "4c", 0.25, 0.25, 0.25], ["Sn", "4b", 0.5, 0.5, 0.5]], "relaxed_in": "r²SCAN", "starting_structure": "a calculated one from the Open Quantum Materials Database", "before_relaxation": {"space_group": "F-43m", "cell": {"a": 6.149}, "sites": [["Mn", "4a", 0, 0, 0], ["Ir", "4c", 0.25, 0.25, 0.25], ["Sn", "4b", 0.5, 0.5, 0.5]]}}, "values": {"volume_Å3_per_atom": 19.3, "density_g_per_cm3": 10.49, "formation_energy_eV_per_atom": -0.328, "cohesive_energy_eV_per_atom": 4.84, "band_gap_eV": 0.0, "magnetic_order": "antiferromagnetic", "net_spin_moment_μB_per_formula_unit": 0.0, "largest_atomic_spin_moment_μB": 3.91}, "notes_on_the_results": {"notes": ["Relaxed MnIrSn: space group F-43m, 3 atoms in the primitive cell, 19.30 Å³ per atom, 10.49 g/cm³", "Neighbours: Mn has 4 Ir at 2.66 Å and 6 Sn at 3.07 Å. Ir has 4 Mn at 2.66 Å and 4 Sn at 2.66 Å. Sn has 4 Ir at 2.66 Å and 6 Mn at 3.07 Å.", "Formation energy: −0.328 eV per atom, from antiferromagnetic δ-Mn (space group Im-3m, lower in r²SCAN than its usual form), fcc Ir (space group Fm-3m) and grey Sn (space group Fd-3m).", "Cohesive energy: 4.84 eV per atom, from free atoms. The elements' own are Mn 3.23, Ir 7.09, Sn 3.22. These all leave out spin–orbit coupling, which usually lowers a free atom's energy more than a bound one's, and so would probably lower the crystal's cohesive energy by up to about 0.35 eV per atom.", "Magnetism: antiferromagnetic, with no net moment. Spins are opposed in half of the Mn–Mn pairs at 4.34 Å and in all at 6.14 Å. The spins form alternating (111) layers, 3.5 Å apart. The moments within atomic spheres, whose radii are about 0.4 of each atom's shortest bond and so grow with it, are Mn ±3.91, Ir ±0.05 μB.", "This is the lowest state found from six collinear starts. On the structure relaxed from parallel spins, rougher runs with fewer k-points give the states these energies in meV per Mn, by the share of Mn–Mn pairs that are opposed: this order (half at 4.35 Å and all at 6.15 Å), −169; 2/3 at 4.35 Å and none at 6.15 Å, −167; 2/3 at 4.35 Å and 1/3 at 6.15 Å, −158; 7/12 at 4.35 Å and half at 6.15 Å, −139; parallel, 0. With each relaxed and with the full k-points, this state lies 173 meV per Mn below parallel spins. The list leaves out further states, from −102 up.", "This order strains the crystal by up to 0.4% and shifts atoms by up to 0.04 Å, which is averaged out in the structure above.", "Band gap (r²SCAN): none, so it is a metal. The density of states at the Fermi level, averaged over about 0.1 eV, is 0.43 per eV per atom."]}, "run_times": {"this_calculation": ["The learned potential PET-OMat, first guess at the structure, which DFT may not use (3 atoms): 10 s on 4 vCPUs (AMD EPYC).", "VASP, r²SCAN single point, 8 runs (spin-polarised, light settings): from 38 s (3 atoms, 5×5×5 k-mesh) to 20 min (12 atoms, 128 k-points) on 4 vCPUs, summing to 40 min.", "VASP, r²SCAN single point, 3 runs (spin-polarised): from 4.2 min (6 atoms, 500 k-points) to 10 min (12 atoms, 128 k-points, light settings) on 16 vCPUs, summing to 22 min.", "The learned potential PET-OMat, finite-difference Hessian to precondition DFT's relaxation, 4 runs: from 9 s (3 atoms) to 12 s (6 atoms) on 4 vCPUs (AMD EPYC), summing to 43 s.", "VASP, r²SCAN relaxation (3 atoms, 7×7×7 k-mesh, spin-polarised, 3 steps): 3.8 min on 4 vCPUs (AMD EPYC).", "VASP, r²SCAN relaxation, 3 runs (spin-polarised): from 3.0 min (3 atoms, 12×12×12 k-mesh, 2 steps) to 9.4 min (6 atoms, 196 k-points, 5 steps) on 16 vCPUs (AMD EPYC), summing to 20 min.", "VASP, r²SCAN single point with band energies (6 atoms, 500 k-points, bands at 98 k-points, spin-polarised): 6.6 min on 16 vCPUs (Intel Xeon).", "Together these used 16 vCPU-hours."]}}